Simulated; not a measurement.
{"material": "GaN/In₀.₂₅Al₀.₃₇₅Ga₀.₃₇₅N on GaN(0001)", "family": "junctions of wurtzite nitrides and oxides", "design": {"substrate": "GaN", "face": "0001", "first": "GaN", "second": "In0.25Al0.375Ga0.375N"}, "junction": "GaN/In₀.₂₅Al₀.₃₇₅Ga₀.₃₇₅N on GaN(0001)", "substrate": "GaN", "face": "0001", "method": "VASP. Each layer is strained to the substrate's lattice and relaxed in r²SCAN+rVV10. Its band edges are HSE06's, plus the shift that spin–orbit coupling gives the valence edge in r²SCAN. A superlattice of the two, relaxed in r²SCAN, lines them up. An alloy's conduction edge is the centre of its lowest unfolded valley.", "check_against_measurements": {"summary": "Against ten measured wurtzite junctions, all with GaN or ZnO as one side, changes in the barrier for holes were worse than predicting none. That comes from ScAlN on GaN, which missed a second-hand value (Jin et al., 2020, as quoted by Lonergan et al., 2026) by 0.79 eV. Our DFT code gives the same barrier within 0.01, and the cause is unchecked. Scandium was left out of these rules after that was seen. The other nine missed by 0.07 on average, where their measured barriers average only 0.11 and none is over 0.25, so they miss the bar too. Of four barriers for electrons, two came out at about half the measured value, and one at over twice it. Larger barriers are unchecked, and the gaps weren't scored.", "properties": {"barrier for electrons": {"bar": "missed, with only four measured junctions against the six needed, which were 0.18 eV off on barriers that average 0.33", "least_change_taken_as_resolved": "0.35 eV"}, "barrier for holes": {"bar": "missed, with an error in a change of 0.25 eV, or 0.09 without one junction with scandium, where predicting no change has 0.17 and the bar is half of that", "least_change_taken_as_resolved": "0.35 eV"}}, "failed": {"barrier for holes, counting one junction with scandium, which was then left out of the family": "an error in a change of 0.25 eV, against a bar of 0.09 and 0.17 for predicting no change"}}, "limits": "The atoms are at rest and the interfaces abrupt. Each layer is taken as coherent and uniform, whether or not it could be grown so. This method's gaps are mostly too small, by up to about 0.3 eV in cubic III–V compounds, 0.5 in cubic II–VI ones and 0.9 in ZnO, so it can close a narrow gap that is really open. On this polar face the layers' polarisation gives them fields. The barriers are the steps at the interfaces, without those. An alloy's small cell can split its top valence bands without any strain, which lifts its valence edge. The small cell also mixes the valleys, so the conduction edge can lie 0.3 eV above the cell's lowest level, and is then uncertain by about 0.1. The line-up is the mean over two cuts of the alloy's cell, of which the first is shown.", "definition": "A barrier is the step in energy that a carrier meets in passing from the first layer into the second, as the mean of the superlattice's two interfaces. For electrons it is the second layer's conduction edge less the first's, and for holes the first layer's valence edge less the second's.", "barriers_eV": {"HSE06": {"electrons": -0.26, "holes": -0.048}, "HSE06 with spin–orbit coupling": {"electrons": -0.26, "holes": -0.045}}, "alignment_as_calculated": "of type I, with both carriers in the second layer, though its smaller barrier is near enough to zero for the method's error to change the type", "fields_along_0001_in_the_superlattices_layers_MV_per_cm": [1.6, -1.0], "first_layer": {"material": "GaN", "cell": "four atoms", "unstrained_a_by_Vegards_law_A": 3.182, "mean_strain_in_plane_percent": 0.0, "strain_along_growth_axis_percent": -0.0, "mean_tensile_stress_in_plane_GPa": 0.0, "mean_bond_lengths_A": {"Ga–N": 1.947}, "band_gap_eV": {"HSE06": 3.224, "HSE06 with spin–orbit coupling": 3.223}, "HSE06_valleys_above_conduction_edge_eV": {"Γ": [-0.0], "U": [2.18, 2.18, 2.18], "K": [3.11], "M": [3.15, 3.15, 3.15]}, "r2SCAN_splitting_of_top_two_valence_bands_eV": 0.004, "structure_before_relaxing": {"cell_A": [[3.182, 0.0, 0.0], [-1.591, 2.756, 0.0], [0.0, 0.0, 5.181]], "symbols": ["Ga", "N", "Ga", "N"], "positions_A": [[0.0, 1.837, 1.295], [0.0, 1.837, 3.238], [1.591, 0.919, 3.886], [1.591, 0.919, 0.648]]}, "structure_after_relaxing": {"cell_A": [[3.182, 0.0, 0.0], [-1.591, 2.756, 0.0], [0.0, 0.0, 5.181]], "symbols": ["Ga", "N", "Ga", "N"], "positions_A": [[0.0, 1.837, 1.291], [0.0, 1.837, 3.243], [1.591, 0.919, 3.881], [1.591, 0.919, 0.652]]}}, "second_layer": {"material": "In0.25Al0.375Ga0.375N", "cell": "one special quasirandom structure of 32 atoms", "unstrained_a_by_Vegards_law_A": 3.242, "mean_strain_in_plane_percent": -1.85, "strain_along_growth_axis_percent": 1.39, "mean_tensile_stress_in_plane_GPa": -7.4, "mean_bond_lengths_A": {"Al–N": 1.9, "Ga–N": 1.949, "In–N": 2.093}, "band_gap_eV": {"HSE06": 2.916, "HSE06 with spin–orbit coupling": 2.917}, "HSE06_valleys_above_conduction_edge_eV": {"Γ": [0.0], "U": [2.13, 2.16, 2.14], "K": [2.75], "M": [3.14, 3.16, 3.13]}, "r2SCAN_splitting_of_top_two_valence_bands_by_strain_and_the_cells_low_symmetry_eV": 0.133, "structure_before_relaxing": {"cell_A": [[6.364, 0.0, 0.0], [-3.182, 5.511, 0.0], [0.0, 0.0, 10.588]], "symbols": ["Al", "N", "Ga", "N", "In", "N", "Al", "N", "In", "N", "Ga", "N", "Al", "N", "Ga", "N", "Al", "N", "In", "N", "Ga", "N", "Al", "N", "In", "N", "Ga", "N", "Al", "N", "Ga", "N"], "positions_A": [[0.0, 1.837, 1.324], [0.0, 1.837, 3.309], [1.591, 0.919, 3.97], [1.591, 0.919, 0.662], [0.0, 1.837, 6.618], [0.0, 1.837, 8.603], [1.591, 0.919, 9.265], [1.591, 0.919, 5.956], [-1.591, 4.593, 1.324], [-1.591, 4.593, 3.309], [0.0, 3.674, 3.97], [0.0, 3.674, 0.662], [-1.591, 4.593, 6.618], [-1.591, 4.593, 8.603], [0.0, 3.674, 9.265], [0.0, 3.674, 5.956], [3.182, 1.837, 1.324], [3.182, 1.837, 3.309], [4.773, 0.919, 3.97], [4.773, 0.919, 0.662], [3.182, 1.837, 6.618], [3.182, 1.837, 8.603], [4.773, 0.919, 9.265], [4.773, 0.919, 5.956], [1.591, 4.593, 1.324], [1.591, 4.593, 3.309], [3.182, 3.674, 3.97], [3.182, 3.674, 0.662], [1.591, 4.593, 6.618], [1.591, 4.593, 8.603], [3.182, 3.674, 9.265], [3.182, 3.674, 5.956]]}, "structure_after_relaxing": {"cell_A": [[6.364, 0.0, 0.0], [-3.182, 5.511, 0.0], [0.0, 0.0, 10.616]], "symbols": ["Al", "N", "Ga", "N", "In", "N", "Al", "N", "In", "N", "Ga", "N", "Al", "N", "Ga", "N", "Al", "N", "In", "N", "Ga", "N", "Al", "N", "In", "N", "Ga", "N", "Al", "N", "Ga", "N"], "positions_A": [[0.013, 1.844, 1.227], [0.097, 1.904, 3.17], [1.607, 0.954, 3.953], [1.599, 1.034, 0.588], [0.031, 1.825, 6.722], [-0.002, 1.782, 8.82], [1.599, 0.92, 9.311], [1.693, 0.841, 5.907], [-1.605, 4.586, 1.366], [-1.6, 4.581, 3.487], [0.012, 3.659, 4.045], [-0.014, 3.546, 0.547], [-1.575, 4.608, 6.622], [-1.59, 4.657, 8.556], [-0.014, 3.685, 9.258], [0.007, 3.796, 6.006], [3.168, 1.848, 1.236], [3.089, 1.918, 3.155], [4.763, 0.966, 3.996], [4.763, 1.047, 0.609], [3.168, 1.819, 6.701], [3.169, 1.782, 8.655], [4.754, 0.923, 9.309], [4.681, 0.831, 6.095], [1.602, 4.573, 1.324], [1.603, 4.484, 3.428], [3.173, 3.643, 4.081], [3.194, 3.529, 0.499], [1.579, 4.589, 6.682], [1.582, 4.64, 8.601], [3.186, 3.67, 9.204], [3.18, 3.697, 6.074]]}}, "superlattice_before_relaxing": {"cell_A": [[6.364, 0.0, 0.0], [-3.182, 5.511, 0.0], [0.0, 0.0, 31.466]], "symbols": ["Ga", "N", "Ga", "N", "Ga", "N", "Ga", "N", "Ga", "N", "Ga", "N", "Ga", "N", "Ga", "N", "Ga", "N", "Ga", "N", "Ga", "N", "Ga", "N", "Ga", "N", "Ga", "N", "Ga", "N", "Ga", "N", "Ga", "N", "Ga", "N", "Ga", "N", "Ga", "N", "Ga", "N", "Ga", "N", "Ga", "N", "Ga", "N", "Al", "N", "Ga", "N", "In", "N", "Al", "N", "In", "N", "Ga", "N", "Al", "N", "Ga", "N", "Al", "N", "In", "N", "Ga", "N", "Al", "N", "In", "N", "Ga", "N", "Al", "N", "Ga", "N", "Al", "N", "Ga", "N", "In", "N", "Ga", "N", "Al", "N", "In", "N", "In", "N", "Ga", "N"], "positions_A": [[0.0, 1.837, 1.291], [-0.0, 1.837, 3.243], [1.591, 0.919, 3.881], [1.591, 0.919, 0.652], [0.0, 1.837, 6.471], [-0.0, 1.837, 8.423], [1.591, 0.919, 9.062], [1.591, 0.919, 5.833], [0.0, 1.837, 11.652], [-0.0, 1.837, 13.604], [1.591, 0.919, 14.243], [1.591, 0.919, 11.014], [-1.591, 4.593, 1.291], [-1.591, 4.593, 3.243], [-0.0, 3.674, 3.881], [0.0, 3.674, 0.652], [-1.591, 4.593, 6.471], [-1.591, 4.593, 8.423], [-0.0, 3.674, 9.062], [0.0, 3.674, 5.833], [-1.591, 4.593, 11.652], [-1.591, 4.593, 13.604], [-0.0, 3.674, 14.243], [0.0, 3.674, 11.014], [3.182, 1.837, 1.291], [3.182, 1.837, 3.243], [4.773, 0.919, 3.881], [4.773, 0.919, 0.652], [3.182, 1.837, 6.471], [3.182, 1.837, 8.423], [4.773, 0.919, 9.062], [4.773, 0.919, 5.833], [3.182, 1.837, 11.652], [3.182, 1.837, 13.604], [4.773, 0.919, 14.243], [4.773, 0.919, 11.014], [1.591, 4.593, 1.291], [1.591, 4.593, 3.243], [3.182, 3.674, 3.881], [3.182, 3.674, 0.652], [1.591, 4.593, 6.471], [1.591, 4.593, 8.423], [3.182, 3.674, 9.062], [3.182, 3.674, 5.833], [1.591, 4.593, 11.652], [1.591, 4.593, 13.604], [3.182, 3.674, 14.243], [3.182, 3.674, 11.014], [0.013, 1.844, 16.77], [0.097, 1.904, 18.713], [1.607, 0.954, 19.496], [1.599, 1.034, 16.131], [0.031, 1.825, 22.264], [-0.002, 1.782, 24.362], [1.599, 0.92, 24.854], [1.693, 0.841, 21.45], [-1.605, 4.586, 16.909], [-1.6, 4.581, 19.029], [0.012, 3.659, 19.588], [-0.014, 3.546, 16.089], [-1.575, 4.608, 22.164], [-1.59, 4.657, 24.098], [-0.014, 3.685, 24.801], [0.007, 3.796, 21.548], [3.168, 1.848, 16.779], [3.089, 1.918, 18.698], [4.763, 0.966, 19.538], [4.763, 1.047, 16.152], [3.168, 1.819, 22.244], [3.169, 1.782, 24.198], [4.754, 0.923, 24.852], [4.681, 0.831, 21.638], [1.602, 4.573, 16.867], [1.603, 4.484, 18.97], [3.173, 3.643, 19.623], [3.194, 3.529, 16.042], [1.579, 4.589, 22.225], [1.582, 4.64, 24.143], [3.186, 3.67, 24.747], [3.18, 3.697, 21.616], [0.013, 1.844, 27.385], [0.097, 1.904, 29.329], [1.607, 0.954, 30.112], [1.599, 1.034, 26.747], [-1.605, 4.586, 27.524], [-1.6, 4.581, 29.645], [0.012, 3.659, 30.203], [-0.014, 3.546, 26.705], [3.168, 1.848, 27.395], [3.089, 1.918, 29.313], [4.763, 0.966, 30.154], [4.763, 1.047, 26.767], [1.602, 4.573, 27.482], [1.603, 4.484, 29.586], [3.173, 3.643, 30.239], [3.194, 3.529, 26.657]]}, "superlattice_after_relaxing": {"cell_A": [[6.364, 0.0, 0.0], [-3.182, 5.511, 0.0], [0.0, 0.0, 31.466]], "symbols": ["Ga", "N", "Ga", "N", "Ga", "N", "Ga", "N", "Ga", "N", "Ga", "N", "Ga", "N", "Ga", "N", "Ga", "N", "Ga", "N", "Ga", "N", "Ga", "N", "Ga", "N", "Ga", "N", "Ga", "N", "Ga", "N", "Ga", "N", "Ga", "N", "Ga", "N", "Ga", "N", "Ga", "N", "Ga", "N", "Ga", "N", "Ga", "N", "Al", "N", "Ga", "N", "In", "N", "Al", "N", "In", "N", "Ga", "N", "Al", "N", "Ga", "N", "Al", "N", "In", "N", "Ga", "N", "Al", "N", "In", "N", "Ga", "N", "Al", "N", "Ga", "N", "Al", "N", "Ga", "N", "In", "N", "Ga", "N", "Al", "N", "In", "N", "In", "N", "Ga", "N"], "positions_A": [[0.016, 1.832, 1.337], [0.01, 1.832, 3.272], [1.592, 0.905, 3.904], [1.59, 0.933, 0.608], [0.0, 1.835, 6.47], [0.003, 1.839, 8.415], [1.594, 0.918, 9.048], [1.593, 0.911, 5.844], [0.003, 1.832, 11.628], [0.002, 1.826, 13.565], [1.594, 0.938, 14.236], [1.594, 0.92, 10.99], [-1.591, 4.593, 1.259], [-1.59, 4.592, 3.222], [-0.004, 3.673, 3.89], [-0.0, 3.647, 0.648], [-1.589, 4.587, 6.48], [-1.588, 4.59, 8.423], [0.005, 3.674, 9.06], [-0.001, 3.673, 5.834], [-1.587, 4.602, 11.64], [-1.587, 4.609, 13.589], [-0.001, 3.659, 14.193], [0.005, 3.677, 11.008], [3.164, 1.831, 1.338], [3.173, 1.832, 3.273], [4.774, 0.908, 3.883], [4.772, 0.919, 0.786], [3.186, 1.835, 6.47], [3.186, 1.839, 8.415], [4.776, 0.917, 9.048], [4.775, 0.914, 5.832], [3.187, 1.831, 11.627], [3.187, 1.824, 13.564], [4.777, 0.944, 14.254], [4.777, 0.919, 10.989], [1.589, 4.567, 1.307], [1.591, 4.578, 3.253], [3.187, 3.673, 3.889], [3.18, 3.648, 0.654], [1.593, 4.589, 6.47], [1.594, 4.59, 8.416], [3.184, 3.674, 9.06], [3.187, 3.673, 5.834], [1.593, 4.604, 11.647], [1.593, 4.612, 13.602], [3.188, 3.66, 14.185], [3.183, 3.677, 11.009], [0.019, 1.851, 16.837], [0.099, 1.909, 18.758], [1.608, 0.949, 19.515], [1.592, 1.049, 16.194], [0.028, 1.827, 22.262], [-0.006, 1.785, 24.357], [1.595, 0.924, 24.842], [1.692, 0.84, 21.463], [-1.593, 4.581, 16.911], [-1.599, 4.58, 19.038], [0.01, 3.668, 19.61], [-0.007, 3.523, 16.099], [-1.579, 4.61, 22.172], [-1.595, 4.66, 24.098], [-0.017, 3.689, 24.79], [0.004, 3.801, 21.564], [3.168, 1.853, 16.823], [3.088, 1.917, 18.731], [4.762, 0.962, 19.552], [4.777, 1.062, 16.23], [3.165, 1.822, 22.248], [3.165, 1.787, 24.197], [4.75, 0.927, 24.841], [4.678, 0.832, 21.649], [1.597, 4.569, 16.88], [1.601, 4.483, 18.985], [3.173, 3.646, 19.635], [3.193, 3.523, 16.086], [1.578, 4.591, 22.23], [1.58, 4.643, 24.143], [3.183, 3.674, 24.745], [3.178, 3.701, 21.624], [0.008, 1.846, 27.353], [0.092, 1.899, 29.279], [1.588, 0.968, 30.095], [1.597, 1.04, 26.726], [-1.604, 4.598, 27.505], [-1.594, 4.595, 29.628], [0.007, 3.638, 30.159], [-0.019, 3.552, 26.69], [3.164, 1.849, 27.375], [3.086, 1.904, 29.29], [4.772, 0.978, 30.138], [4.757, 1.053, 26.748], [1.594, 4.583, 27.463], [1.591, 4.496, 29.568], [3.171, 3.641, 30.17], [3.19, 3.536, 26.655]]}, "run_times": ["r²SCAN+rVV10 relaxation of a strained layer in VASP, 2 runs (4 to 32 atoms): 84 to 2,053 s each on 16 vCPUs (AMD EPYC, Intel Xeon).", "r²SCAN and HSE06 levels of a strained layer in VASP, 2 runs (4 to 32 atoms): 319 to 2,722 s each on 16 vCPUs (AMD EPYC).", "r²SCAN levels of a strained layer, without and with spin–orbit coupling, in VASP, 2 runs (4 to 32 atoms): 88 to 846 s each on 16 vCPUs (AMD EPYC).", "r²SCAN relaxation of the superlattice in VASP, 2 runs (96 atoms): 1,684 to 2,859 s each on 60 vCPUs (AMD EPYC)."]}